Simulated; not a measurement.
{"subject": "A step of wet etching: the Si–O bond of Si(CH₃)₃–OSi(OH)₃, attacked in water by water, helped by H₂PO₄⁻, with 3 further water molecules", "context": "The cluster is a free molecule that stands for one site of a silylated oxide or low-k film, with no lattice to hold it. The etchant is met in phosphate buffers. Clusters and etchants are crossed systematically, so this needn't be a workable etch, and one step's rate isn't a film's etch rate.", "cluster_smiles": "C[Si:1](C)(C)[O:2][Si](O)(O)O", "etchant_smiles": "[OH2:3].[O-]P(O)(O)=O", "numbered_atoms": "1 is the centre, 2 leaves it, and 3 or an atom like it attacks. Protons on N, O, S and halogens are free to move, so the names are of the starting forms.", "total_charge": -1, "method": {"search": "A learned potential (OrbMol-v2), with a correction for the solvent that we fitted to DFT, searched at random for the complexes, intermediates and saddles, with protons passing directly or by way of the other molecules. It kept only paths on which the named etchant breaks the named bond, though a water may bind the centre too, and which leave the cluster's other bonds whole. So an attack by another of the molecules, on another bond or on a capping group may be faster. Most of that search ran on a quicker network that we taught to copy the potential, which then refined the lowest. All structures are closed shells, so no path by way of radicals, or of the solid's own electrons and holes, was searched.", "structures_and_vibrations": "B3LYP-D4 in PySCF, in a C-PCM continuum of water with SMD's radii (but at least 2 Å for metals), then converged the lowest candidates, followed each saddle downhill to both its ends by relaxations in short steps, and gave the vibrations, by differences of its forces. Its basis is def2-SVP on H to F, and def2-TZVP on heavier atoms without the main groups' f functions, with diffuse functions on N, chalcogens and halogens. Every structure, vibration and energy here is from DFT or beyond. ", "energies": "Final energies are single points by PySCF, in the def2-TZVPD basis with density fitting, in SMD's continuum of water at 25 °C, with SMD18's radii for Br and I and at least 2 Å for each metal. Elements past Kr have def2's scalar-relativistic core potentials, and there is no other relativity, no spin–orbit coupling and no counterpoise correction. The second continuum is C-PCM, with 1.2 times the van der Waals radii (1.32 Å for H, and at least 2.4 Å for metals) and no surface tensions. The values in a vacuum are on the same structures. There most ions with two or more negative charges don't bind their last electrons, which only the basis holds in. CCSD(T) is a composite estimate of its basis limit in a vacuum, with ωB97M-V's solvation energy added: Hartree–Fock in quadruple zeta, MP2's correlation extrapolated from triple and quadruple zeta (both by PySCF), and Psi4's DLPNO-CCSD(T) less its local MP2 in triple zeta, with its normal cut-offs, but for a tight one on pairs and looser ones on triples. The bases are jun-cc-pV(n+d)Z for H, B to F and Al to Cl, cc-pwCVnZ for the d block, and aug-cc-pwCVnZ less its highest diffuse shell for the heavier p block, with core potentials from Cu on. The d block's outer cores and the heavier p block's d shells are correlated, and other cores are frozen. On 14 small reactions of ours, the local approximation was 0.014 eV (0.6% of their mean size) from canonical CCSD(T) on average, and at most 0.04 eV (3%), and bound every complex a little too weakly.", "charges_and_bond_orders": "Charges, Wiberg's bond orders (both in intrinsic atomic orbitals) and frontier levels are ωB97M-V's in SMD. Atoms are numbered by their lines in that point's own structure, and angles are in degrees.", "free_energies": "A free energy adds to each method's energy the zero-point and thermal terms of a rigid rotor and harmonic oscillator, with Grimme's free-rotor entropy for soft modes, at 1 mol/L. Each state is the lowest arrangement that was found for it, with no symmetry number or entropy of conformers, so values are for one bond. Changes of conformer and of hydrogen bonds, the moves of protons away from an intermediate's centre or within the reactants' and products' complexes, and a metal's uptake of water are all taken to be fast.", "barriers_and_rates": "The barrier is the largest rise in free energy along the path, from the separate reactants, their complex, or any intermediate that is reached before that rise's top. B3LYP-D4, with estimated thermal terms, judges which minima off the path are so reached. But where such a minimum seemed deep enough to raise the barrier, and its way in lay within about 30 kJ/mol of that top, ωB97M-V at 25 °C settles it for all methods. Every method's barrier is along the path that is lowest by ωB97M-V, which needn't be its own lowest. Rates are Eyring's, with no tunnelling or recrossing. The continuum is that of pure water at 25 °C at every temperature, which is a rough stand-in for a hot or concentrated bath, and its own entropy is counted in the energy. Bringing molecules together costs a gas's entropy here, so a barrier from the separate reactants probably grows too fast with temperature, by roughly 15 kJ/mol in 100 K, and these rates give no reliable activation energy."}, "known_errors": "These calculations missed their check against measurements, in every method. On 31 measured rates of molecules in water, ωB97M-V's barriers are 13 kJ/mol (17%) off on average, which is over a hundredfold in rate. It orders 49 of 53 clearly different pairs of molecules' rates rightly, but its differences are about as far off as the measured ones are large. Against 19 etch rates of Si, Ge and their compounds, each taken as one site's barrier, it's 27 kJ/mol (30%) off, and orders only 16 of 21 clear pairs rightly, so it doesn't predict selectivities. Its 22 activation energies are 30 kJ/mol (51%) too low on average. No molecule tested an oxidation, fluoride's attack on Si, or any bond of Si or Ge but Si–O, and nothing tested HfO₂, ZrO₂, a low-k film or any III–V compound but AlN. For Si–O bonds, ωB97M-V's barriers are 13 kJ/mol (19%) too high on average for four methylsiloxanes with H₃O⁺ and OH⁻, but 30 (30%) too low against six etch rates of silica. Water's own path also runs in such a bath, so a barrier above water's doesn't mean that this etchant slows the step. In our own tests, three new searches in place of the one, with an earlier and less thorough way of following them up, moved 102 barriers by 4 kJ/mol (6%) on average, 13 of them by over 10, and by at most 26. Converging and vibrating the structures again in a triple-zeta basis on every atom moved 21 smaller cases' barriers by 1.2 kJ/mol (1.4%) on average, and by at most 4. The forces leave out the grid's response. Adding it, on a finer grid, moved 34 structures' free energies by 0.3 kJ/mol on average (0.4% of a typical barrier), and by at most 3.", "separate_reactants": {"about": "The zero of every level is the cluster alone at 1 mol/L, and the etchant together with its waters at 1 mol/L, each in the continuum.", "cluster": {"centre": "Si2", "centre's_charge": 1.6, "centre's_neighbours": [{"atoms": "Si2–O5", "group": "O(Si), which leaves", "length_ang": 1.676, "bond_order": 0.69, "charge": -1.01, "hydrogen_bonds_accepted": 0}, {"atoms": "Si2–C1", "group": "CH₃", "length_ang": 1.861, "bond_order": 0.84, "charge": -0.91, "angle_from_the_leaving_atom": 106}, {"atoms": "Si2–C3", "group": "CH₃", "length_ang": 1.864, "bond_order": 0.83, "charge": -0.92, "angle_from_the_leaving_atom": 108}, {"atoms": "Si2–C4", "group": "CH₃", "length_ang": 1.864, "bond_order": 0.83, "charge": -0.92, "angle_from_the_leaving_atom": 108}], "highest_filled_eV": -10.325, "lowest_empty_eV": 0.655, "imaginary_modes_counted_as_real_per_cm": ["32i"]}, "etchant_with_its_waters": {"molecules": "H₂PO₄⁻ + 4 H₂O", "highest_filled_eV": -10.223}}, "mechanism": "direct: no adduct of the new group was found to lie on the path", "lowest_path_found": [{"point": "the reactants' complex", "molecules": "Si₂C₃H₁₂O₄ + H₂PO₄⁻ + 4 H₂O", "free_energy_at_25_C_kJ_per_mol": {"ωB97M-V": 1.8, "PBE0-D3(BJ)": -5.5, "r²SCAN-D4": -5.6, "LC-ωPBE-D3(BJ)": -0.4, "ωB97M-V in C-PCM": 1.0}, "energy_without_thermal_terms_by_ωB97M-V_kJ_per_mol": -61.7, "centre": "Si2", "centre's_charge": 1.58, "centre's_neighbours": [{"atoms": "Si2–O5", "group": "O(Si), which leaves", "length_ang": 1.688, "bond_order": 0.68, "charge": -1.0, "hydrogen_bonds_accepted": 1}, {"atoms": "Si2–C1", "group": "CH₃", "length_ang": 1.864, "bond_order": 0.84, "charge": -0.91, "angle_from_the_leaving_atom": 109}, {"atoms": "Si2–C3", "group": "CH₃", "length_ang": 1.861, "bond_order": 0.84, "charge": -0.9, "angle_from_the_leaving_atom": 107}, {"atoms": "Si2–C4", "group": "CH₃", "length_ang": 1.863, "bond_order": 0.83, "charge": -0.91, "angle_from_the_leaving_atom": 107}]}, {"point": "saddle 1", "what": "Between the two ends of its descents, Si2–O17 forms, Si2–O5 breaks, H31 moves from O10 to O16, H34 moves from O14 to O5, H35 moves from O16 to O15 and H37 moves from O17 to O10.", "unstable_mode_per_cm": "75i", "that_mode_mostly_changes": ["Si2–O5"], "free_energy_at_25_C_kJ_per_mol": {"ωB97M-V": 107.5, "PBE0-D3(BJ)": 106.4, "r²SCAN-D4": 103.5, "LC-ωPBE-D3(BJ)": 105.9, "ωB97M-V in C-PCM": 120.8}, "energy_without_thermal_terms_by_ωB97M-V_kJ_per_mol": 45.9, "centre": "Si2", "centre's_charge": 1.52, "centre's_neighbours": [{"atoms": "Si2–O5", "group": "OH(Si), which leaves", "length_ang": 2.369, "bond_order": 0.18, "charge": -0.9, "hydrogen_bonds_accepted": 0}, {"atoms": "Si2–C1", "group": "CH₃", "length_ang": 1.86, "bond_order": 0.88, "charge": -0.88, "angle_from_the_leaving_atom": 88}, {"atoms": "Si2–C3", "group": "CH₃", "length_ang": 1.865, "bond_order": 0.87, "charge": -0.89, "angle_from_the_leaving_atom": 84}, {"atoms": "Si2–C4", "group": "CH₃", "length_ang": 1.864, "bond_order": 0.87, "charge": -0.87, "angle_from_the_leaving_atom": 83}, {"atoms": "Si2–O17", "group": "OH₂", "length_ang": 1.892, "bond_order": 0.44, "charge": -0.7, "hydrogen_bonds_accepted": 0, "angle_from_the_leaving_atom": 176}], "other_changing_bonds": [{"atoms": "O10–H37", "length_ang": 1.496, "bond_order": 0.21}, {"atoms": "O14–H34", "length_ang": 1.559, "bond_order": 0.17}, {"atoms": "O17–H37", "length_ang": 1.041, "bond_order": 0.62}]}, {"point": "the products' complex", "molecules": "SiC₃H₁₀O + SiH₄O₄ + H₂PO₄⁻ + 3 H₂O", "free_energy_at_25_C_kJ_per_mol": {"ωB97M-V": 14.0, "PBE0-D3(BJ)": 5.1, "r²SCAN-D4": 4.9, "LC-ωPBE-D3(BJ)": 12.3, "ωB97M-V in C-PCM": 11.1}, "energy_without_thermal_terms_by_ωB97M-V_kJ_per_mol": -45.3, "centre": "Si2", "centre's_charge": 1.59, "centre's_neighbours": [{"atoms": "Si2–O5", "group": "OH(Si), which leaves", "length_ang": 4.606, "bond_order": 0, "charge": -0.94, "hydrogen_bonds_accepted": 0}, {"atoms": "Si2–C1", "group": "CH₃", "length_ang": 1.865, "bond_order": 0.83, "charge": -0.92}, {"atoms": "Si2–C3", "group": "CH₃", "length_ang": 1.862, "bond_order": 0.84, "charge": -0.91}, {"atoms": "Si2–C4", "group": "CH₃", "length_ang": 1.865, "bond_order": 0.82, "charge": -0.91}, {"atoms": "Si2–O16", "group": "OH", "length_ang": 1.684, "bond_order": 0.7, "charge": -0.86, "hydrogen_bonds_accepted": 2}], "imaginary_modes_counted_as_real_per_cm": ["13i"]}], "barrier": {"at_25_C_kJ_per_mol": {"ωB97M-V": 107.5, "PBE0-D3(BJ)": 111.9, "r²SCAN-D4": 109.1, "LC-ωPBE-D3(BJ)": 106.3, "ωB97M-V in C-PCM": 120.8}, "range_over_the_methods_kJ_per_mol": 14.5, "that_range_as_percent_of_ωB97M-V's_barrier": 13, "by_ωB97M-V_it_runs": "from the separate reactants to saddle 1", "its_parts_by_ωB97M-V_kJ_per_mol": {"energy_in_a_vacuum": 76.7, "the_continuum": -30.8, "zero_point_energy": 4.7, "thermal_enthalpy": -1.2, "minus_T_times_entropy": 58.1}, "the_same_rise_by_the_structures'_B3LYP-D4_kJ_per_mol": 104.6}, "rates": [{"celsius": 25, "barrier_by_ωB97M-V_kJ_per_mol": 107.5, "log10_of_the_rate_per_second_with_1_mol_per_L_of_etchant": {"ωB97M-V": -6.0, "PBE0-D3(BJ)": -6.8, "r²SCAN-D4": -6.3, "LC-ωPBE-D3(BJ)": -5.8, "ωB97M-V in C-PCM": -8.4}, "log10_of_the_dilute_rate_constant_from_the_separate_reactants_by_ωB97M-V_L_per_mol_s": -6.0}, {"celsius": 80, "barrier_by_ωB97M-V_kJ_per_mol": 119.0, "log10_of_the_rate_per_second_with_1_mol_per_L_of_etchant": {"ωB97M-V": -4.7, "PBE0-D3(BJ)": -4.6, "r²SCAN-D4": -4.1, "LC-ωPBE-D3(BJ)": -4.5, "ωB97M-V in C-PCM": -6.7}}, {"celsius": 160, "barrier_by_ωB97M-V_kJ_per_mol": 135.9, "log10_of_the_rate_per_second_with_1_mol_per_L_of_etchant": {"ωB97M-V": -3.4, "PBE0-D3(BJ)": -3.3, "r²SCAN-D4": -3.0, "LC-ωPBE-D3(BJ)": -3.2, "ωB97M-V in C-PCM": -5.0}}], "net_reaction": {"about": "That bond's reaction with the neutral reagent, between separate molecules in the continuum with no explicit water, each at 1 mol/L but for water, which is pure. Against eight measured equilibria, ωB97M-V's net reactions are 28 kJ/mol (109%) too favourable for the four in which HF replaces a borate's OH, and 6 (47%) off on average for the rest.", "smiles": "C[Si](C)(C)O[Si](O)(O)O + O >> C[Si](C)(C)O + O[Si](O)(O)O", "free_energy_at_25_C_kJ_per_mol": {"ωB97M-V": 5.7, "PBE0-D3(BJ)": 6.3, "r²SCAN-D4": 4.5, "LC-ωPBE-D3(BJ)": 8.5, "CCSD(T)": 6.8, "ωB97M-V in C-PCM": 5.8}, "energy_without_thermal_terms_by_ωB97M-V_kJ_per_mol": 23.9}, "starts_in_the_search": 8886, "series": ["Si–OSi(OH)₃, with OH or CH₃ on the centre, in which what changes is the number of CH₃ groups on the centre", "Si(CH₃)₃–OSi(OH)₃ with each etchant"], "structures_ang": {"the separate cluster": ["C 0.528 1.488 2.069", "Si 0.647 0.422 0.548", "C 1.447 1.340 -0.864", "C 1.530 -1.180 0.903", "O -0.928 0.057 0.106", "Si -1.859 -0.747 -0.932", "O -2.754 -1.910 -0.203", "O -0.844 -1.360 -2.069", "O -3.027 0.198 -1.583", "H 0.018 0.955 2.888", "H -0.031 2.415 1.860", "H 1.535 1.771 2.421", "H 0.890 2.262 -1.099", "H 1.481 0.718 -1.773", "H 2.481 1.623 -0.605", "H 1.024 -1.739 1.708", "H 1.561 -1.822 0.007", "H 2.569 -0.990 1.221", "H -2.290 -2.606 0.285", "H -1.220 -1.874 -2.798", "H -2.757 0.979 -2.088"], "the reactants' complex": ["C 2.695 -1.281 0.078", "Si 1.462 -0.955 1.437", "C -0.012 -2.083 1.305", "C 2.266 -1.071 3.114", "O 0.884 0.623 1.273", "Si 1.416 2.023 0.605", "O 1.360 1.920 -1.016", "O 0.554 3.262 1.219", "O 2.994 2.300 0.963", "O -1.901 0.751 1.732", "O -2.286 2.154 -1.709", "P -1.980 0.687 -1.837", "O -2.776 0.133 -3.095", "O -2.634 -0.145 -0.640", "O -0.508 0.334 -1.948", "O -2.270 -2.399 -3.646", "O -2.079 3.300 0.675", "O 0.183 -2.198 -2.515", "H 3.068 -2.317 0.149", "H 3.560 -0.604 0.152", "H 2.237 -1.152 -0.915", "H 0.312 -3.135 1.373", "H -0.529 -1.944 0.344", "H -0.736 -1.896 2.115", "H 2.657 -2.088 3.289", "H 3.107 -0.364 3.194", "H 1.545 -0.840 3.915", "H 0.648 1.328 -1.403", "H -0.418 3.327 1.024", "H 3.219 2.549 1.871", "H -0.923 0.695 1.685", "H -2.091 1.700 1.566", "H -2.596 -0.830 -3.331", "H -2.343 0.153 0.278", "H -1.352 -2.461 -3.272", "H -2.174 -2.567 -4.596", "H -2.617 4.102 0.743", "H -2.204 2.939 -0.249", "H -0.021 -1.263 -2.243", "H 0.282 -2.685 -1.683"], "saddle 1": ["C 0.794 -3.047 -0.850", "Si 0.055 -1.757 0.268", "C 1.193 -0.979 1.524", "C -1.583 -0.977 -0.161", "O 0.917 -0.108 -1.197", "Si 0.464 0.296 -2.732", "O -0.788 1.329 -2.698", "O -0.048 -1.037 -3.530", "O 1.752 0.902 -3.545", "O -1.798 -1.771 3.396", "O -1.139 2.686 -0.514", "P -0.013 2.816 0.500", "O 0.320 4.423 0.485", "O 1.279 2.115 0.043", "O -0.394 2.446 1.923", "O -2.282 0.790 2.758", "O -0.725 -3.003 1.459", "O 2.695 2.968 -2.051", "H 1.273 -3.834 -0.245", "H 0.009 -3.522 -1.460", "H 1.551 -2.623 -1.523", "H 0.663 -0.205 2.100", "H 1.540 -1.749 2.231", "H 2.074 -0.517 1.060", "H -1.829 -1.182 -1.214", "H -1.547 0.111 -0.030", "H -2.396 -1.379 0.461", "H -0.934 1.862 -1.848", "H 0.608 -1.700 -3.791", "H 2.178 1.685 -3.106", "H -1.959 -0.815 3.146", "H -2.665 -2.123 3.651", "H 0.999 4.668 1.135", "H 1.093 0.721 -0.629", "H -1.562 1.390 2.401", "H -2.973 0.802 2.080", "H -1.198 -2.550 2.269", "H -0.136 -3.691 1.815", "H 2.168 2.742 -1.232", "H 2.345 3.820 -2.350"], "the products' complex": ["C -3.195 1.454 0.104", "Si -2.307 0.223 1.188", "C -2.830 0.351 2.970", "C -2.532 -1.511 0.539", "O 0.744 -2.850 -0.382", "Si 0.921 -2.286 -1.908", "O 0.022 -0.974 -2.255", "O 2.514 -2.012 -2.152", "O 0.311 -3.437 -2.912", "O 0.610 2.710 2.333", "O 2.087 3.018 0.147", "P 2.091 1.731 -0.796", "O 0.664 1.250 -0.987", "O 2.916 0.613 -0.007", "O 2.866 2.086 -2.028", "O -0.667 0.607 1.185", "O 1.432 -1.015 1.510", "O 3.276 0.025 -3.725", "H -2.820 1.407 -0.932", "H -3.055 2.483 0.473", "H -4.278 1.243 0.081", "H -2.676 1.372 3.356", "H -3.898 0.101 3.082", "H -2.252 -0.346 3.600", "H -1.977 -2.240 1.152", "H -2.170 -1.593 -0.498", "H -3.598 -1.793 0.553", "H 0.271 -0.118 -1.806", "H 2.781 -1.287 -2.780", "H 0.692 -4.326 -2.869", "H 3.118 0.814 -3.140", "H 1.141 2.398 3.081", "H -0.233 0.848 0.314", "H 1.550 2.915 0.991", "H 1.029 -2.259 0.357", "H 0.072 1.928 2.051", "H 0.598 -0.480 1.580", "H 2.383 0.021 0.596", "H 1.714 -1.219 2.414", "H 2.684 0.149 -4.482"]}, "run_times": ["search by a learned potential (OrbMol-v2) plus a model of solvation (40 atoms): 898 s on 32 vCPUs (AMD EPYC).", "convergence of saddles, with the descents to their ends, by B3LYP-D4 in C-PCM water, in PySCF, 3 runs (40 atoms): 968 to 1,715 s each on 16 vCPUs (AMD EPYC).", "relaxation of the lowest candidates by B3LYP-D4 in C-PCM water, in PySCF, 2 runs (40 atoms): 842 to 1,398 s each on 16 vCPUs (AMD EPYC).", "vibrations by B3LYP-D4 in C-PCM water, in PySCF, 6 runs (40 atoms): 973 to 1,519 s each on 32 vCPUs (AMD EPYC).", "def2-TZVPD single points in PySCF, in four functionals in SMD water, and in ωB97M-V also in C-PCM and a vacuum, 5 runs (40 atoms): 855 to 1,238 s each on 16 vCPUs (AMD EPYC, Intel Xeon).", "search by a learned potential (OrbMol-v2) plus a model of solvation, 3 runs (15 to 21 atoms): 20 to 856 s each on 16 vCPUs (AMD EPYC, Intel Xeon).", "relaxation of the lowest candidates by B3LYP-D4 in C-PCM water, in PySCF, 2 runs (19 to 21 atoms): 188 to 327 s each on 8 vCPUs (AMD EPYC).", "vibrations by B3LYP-D4 in C-PCM water, in PySCF, 2 runs (19 to 21 atoms): 264 to 338 s each on 16 vCPUs (AMD EPYC).", "search by a learned potential (OrbMol-v2) plus a model of solvation, 2 runs (3 to 9 atoms): 10 to 208 s each on 4 vCPUs (AMD EPYC).", "relaxation of the lowest candidates by B3LYP-D4 in C-PCM water, in PySCF, 3 runs (3 to 15 atoms): 17 to 57 s each on 4 vCPUs (AMD EPYC).", "vibrations by B3LYP-D4 in C-PCM water, in PySCF, 3 runs (3 to 15 atoms): 7 to 264 s each on 4 vCPUs (AMD EPYC).", "def2-TZVPD single points in PySCF, in four functionals in SMD water, and in ωB97M-V also in C-PCM and a vacuum, 5 runs (3 to 21 atoms): 18 to 441 s each on 4 vCPUs (AMD EPYC, Intel Xeon)."]}